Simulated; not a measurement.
{"material": "amorphous Nd₂O₃ on 4H-SiC", "family": "amorphous insulators on GaN and silicon carbide", "design": {"channel": "4H-SiC", "host": "Nd", "guest": null, "share": 0.5, "nitrogen": 0}, "what": "one periodic stack of partly crystallised Nd₂O₃ and 4H-SiC(0001), with two interfaces", "formula": "Nd34C120H24O63Si120", "method": "Quenched from the melt with the learned potential PET-MAD, and partly relaxed in r²SCAN (our DFT code) with the channel's inner planes held. The barriers use this stack's line-up, HSE06 edges for the channel, and dielectric-dependent PBE0 edges for the vibrating glass. The channel is two mirrored halves, whose backs are capped with hydrogen and face each other across a gap.", "check_against_measurements": {"summary": "Barriers for holes were compared with 18 photoemission values from three groups, mostly of simple oxides on GaN. A change of insulator within one group's values was 0.63 eV off, against 1.03 eV for predicting no change, but among the metal oxides alone it was hardly better than predicting no change. Barriers for electrons failed the same check (1.6 eV off, no better than no change), and oxynitrides, the interface's own dipole and the other properties are unchecked.", "properties": {"barrier for holes": {"bar": "missed, with an error in a change of 0.63 eV, where 0.5 was allowed and predicting no change gives 1.03", "least_change_taken_as_resolved": "0.65 eV"}}, "failed": {"barrier for electrons": "an error in a change of 1.63 eV, against a bar of 0.50 and 1.60 for predicting no change"}}, "known_limit": "Against 12 measured cases on GaN and SiC, ten of this method's conduction edges were within about 0.8 eV, as often high as low. MgO's was about 3 eV too low, and that of an oxide of Al and Ti 1.5 eV too high. So a change in the barrier for electrons between insulators was no better than predicting none. Where our DFT code holds a lanthanide's 4f shell in the core, it uses pslibrary's PAW files with an added f projector. That projector was set by agreement with VASP, so a repeat in VASP isn't wholly independent.", "caveats": ["The learned potential treated Nd as La. DFT has Nd with its 4f shell in the core, so the edges leave out any 4f levels.", "By our own rule, a cell is partly crystallised if its cations' strongest Bragg peak is over half a perfect crystal's. Glassy ones have 0.15 to 0.4 of it, and some lie between.", "The hybrid's gaps of these glasses can miss those of real films by about 2 eV either way. Silica's is 9.9 eV against a measured 8.9 (Afanas'ev and Stesmans, 2000), and MgO's barriers on GaN are 2.3 eV for holes and 0.1 for electrons, against a measured 1.2 and 2.8 (Supardan and colleagues, 2019)."], "caution": "Some of these results are doubtful; see the notes after them.", "quench_ps": 13.8, "partly_crystallised": true, "strongest_bragg_peak_of_the_cations": 0.594, "barriers_ev": {"electrons": -1.175, "holes": 2.991}, "r2scan_gap_at_one_k_point_ev": 0.94, "largest_force_left_ev_angstrom": 0.09, "structure_from_learned_potential": {"lattice_angstrom": [[9.228, 5.328, 0.0], [-9.228, 5.328, 0.0], [0.0, 0.0, 46.723]], "sites_fractional": [["Si", 0.0001, 0.5023, 0.5872], ["Si", 0.1646, 0.8352, 0.5858], ["Si", 0.9933, 0.0007, 0.586], ["Si", 0.1624, 0.3323, 0.5869], ["Si", 0.3316, 0.6645, 0.5861], ["Si", 0.3288, 0.1661, 0.5862], ["Si", 0.5005, 0.5012, 0.5865], ["Si", 0.6626, 0.8351, 0.5865], ["Si", 0.495, 0.0007, 0.5865], ["Si", 0.6667, 0.3351, 0.5869], ["Si", 0.8332, 0.6673, 0.5872], ["Si", 0.8278, 0.1654, 0.5876], ["C", 0.1659, 0.6677, 0.5731], ["C", 0.3304, 0.0011, 0.5726], ["C", 0.1627, 0.1665, 0.573], ["C", 0.3315, 0.4978, 0.5731], ["C", 0.4964, 0.8337, 0.5731], ["C", 0.4985, 0.3332, 0.5735], ["C", 0.6666, 0.6686, 0.5735], ["C", 0.8284, 0.0008, 0.5728], ["C", 0.6636, 0.1669, 0.5735], ["C", 0.8331, 0.5014, 0.5733], ["C", 0.9972, 0.8344, 0.5732], ["C", 0.9962, 0.3329, 0.5739], ["Si", 0.1664, 0.6667, 0.5327], ["Si", 0.3329, 0.0002, 0.5325], ["Si", 0.166, 0.1668, 0.5327], ["Si", 0.3329, 0.4994, 0.5328], ["Si", 0.4994, 0.8335, 0.5327], ["Si", 0.4998, 0.3332, 0.5329], ["Si", 0.6669, 0.6671, 0.5329], ["Si", 0.8324, 0.0003, 0.5326], ["Si", 0.6663, 0.1667, 0.533], ["Si", 0.8333, 0.5002, 0.5329], ["Si", 0.9993, 0.8333, 0.5327], ["Si", 0.9991, 0.3331, 0.5331], ["C", 0.1667, 0.5, 0.5193], ["C", 0.3333, 0.8333, 0.5193], ["C", 0.1667, 1.0, 0.5193], ["C", 0.3333, 0.3333, 0.5193], ["C", 0.5, 0.6667, 0.5193], ["C", 0.5, 0.1667, 0.5193], ["C", 0.6667, 0.5, 0.5193], ["C", 0.8333, 0.8333, 0.5193], ["C", 0.6667, 1.0, 0.5193], ["C", 0.8333, 0.3333, 0.5193], ["C", 0.0, 0.6667, 0.5193], ["C", 0.0, 0.1667, 0.5193], ["Si", 0.1667, 0.5, 0.4787], ["Si", 0.3333, 0.8333, 0.4787], ["Si", 0.1667, 1.0, 0.4787], ["Si", 0.3333, 0.3333, 0.4787], ["Si", 0.5, 0.6667, 0.4787], ["Si", 0.5, 0.1667, 0.4787], ["Si", 0.6667, 0.5, 0.4787], ["Si", 0.8333, 0.8333, 0.4787], ["Si", 0.6667, 1.0, 0.4787], ["Si", 0.8333, 0.3333, 0.4787], ["Si", 0.0, 0.6667, 0.4787], ["Si", 0.0, 0.1667, 0.4787], ["C", 0.1667, 0.6667, 0.4653], ["C", 0.3333, 0.0, 0.4653], ["C", 0.1667, 0.1667, 0.4653], ["C", 0.3333, 0.5, 0.4653], ["C", 0.5, 0.8333, 0.4653], ["C", 0.5, 0.3333, 0.4653], ["C", 0.6667, 0.6667, 0.4653], ["C", 0.8333, 0.0, 0.4653], ["C", 0.6667, 0.1667, 0.4653], ["C", 0.8333, 0.5, 0.4653], ["C", 0.0, 0.8333, 0.4653], ["C", 0.0, 0.3333, 0.4653], ["Si", 0.1667, 0.6667, 0.4248], ["Si", 0.3333, 0.0, 0.4248], ["Si", 0.1667, 0.1667, 0.4248], ["Si", 0.3333, 0.5, 0.4248], ["Si", 0.5, 0.8333, 0.4248], ["Si", 0.5, 0.3333, 0.4248], ["Si", 0.6667, 0.6667, 0.4248], ["Si", 0.8333, 0.0, 0.4248], ["Si", 0.6667, 0.1667, 0.4248], ["Si", 0.8333, 0.5, 0.4248], ["Si", 0.0, 0.8333, 0.4248], ["Si", 0.0, 0.3333, 0.4248], ["C", 1.0, 0.5, 0.4115], ["C", 0.1667, 0.8333, 0.4115], ["C", 0.0, 0.0, 0.4115], ["C", 0.1667, 0.3333, 0.4115], ["C", 0.3333, 0.6667, 0.4115], ["C", 0.3333, 0.1667, 0.4115], ["C", 0.5, 0.5, 0.4115], ["C", 0.6667, 0.8333, 0.4115], ["C", 0.5, 1.0, 0.4115], ["C", 0.6667, 0.3333, 0.4115], ["C", 0.8333, 0.6667, 0.4115], ["C", 0.8333, 0.1667, 0.4115], ["Si", 1.0, 0.5, 0.371], ["Si", 0.1667, 0.8333, 0.371], ["Si", 0.0, 0.0, 0.371], ["Si", 0.1667, 0.3333, 0.371], ["Si", 0.3333, 0.6667, 0.371], ["Si", 0.3333, 0.1667, 0.371], ["Si", 0.5, 0.5, 0.371], ["Si", 0.6667, 0.8333, 0.371], ["Si", 0.5, 1.0, 0.371], ["Si", 0.6667, 0.3333, 0.371], ["Si", 0.8333, 0.6667, 0.371], ["Si", 0.8333, 0.1667, 0.371], ["C", 0.1667, 0.6667, 0.3575], ["C", 0.3333, 0.0, 0.3575], ["C", 0.1667, 0.1667, 0.3575], ["C", 0.3333, 0.5, 0.3575], ["C", 0.5, 0.8333, 0.3575], ["C", 0.5, 0.3333, 0.3575], ["C", 0.6667, 0.6667, 0.3575], ["C", 0.8333, 0.0, 0.3575], ["C", 0.6667, 0.1667, 0.3575], ["C", 0.8333, 0.5, 0.3575], ["C", 0.0, 0.8333, 0.3575], ["C", 0.0, 0.3333, 0.3575], ["H", 0.1667, 0.6667, 0.3346], ["H", 0.3333, 0.0, 0.3346], ["H", 0.1667, 0.1667, 0.3346], ["H", 0.3333, 0.5, 0.3346], ["H", 0.5, 0.8333, 0.3346], ["H", 0.5, 0.3333, 0.3346], ["H", 0.6667, 0.6667, 0.3346], ["H", 0.8333, 0.0, 0.3346], ["H", 0.6667, 0.1667, 0.3346], ["H", 0.8333, 0.5, 0.3346], ["H", 0.0, 0.8333, 0.3346], ["H", 0.0, 0.3333, 0.3346], ["Si", 0.0014, 0.5044, 0.9982], ["Si", 0.1668, 0.8386, 0.9983], ["Si", 0.9949, 0.0013, 0.0003], ["Si", 0.1733, 0.3352, 0.9999], ["Si", 0.3355, 0.6633, 0.9993], ["Si", 0.338, 0.1694, 0.9989], ["Si", 0.5084, 0.501, 0.0012], ["Si", 0.6633, 0.8271, 0.0012], ["Si", 0.5008, 0.9982, 0.9983], ["Si", 0.6701, 0.3358, 0.0001], ["Si", 0.837, 0.6739, 0.0006], ["Si", 0.833, 0.1672, 0.9991], ["C", 0.1687, 0.6696, 0.0117], ["C", 0.3359, 0.0016, 0.0122], ["C", 0.1685, 0.1664, 0.0127], ["C", 0.3381, 0.5003, 0.0137], ["C", 0.4983, 0.8323, 0.0132], ["C", 0.5024, 0.332, 0.0138], ["C", 0.6697, 0.667, 0.0151], ["C", 0.8293, 0.0, 0.0137], ["C", 0.6667, 0.1664, 0.0126], ["C", 0.8361, 0.5034, 0.013], ["C", 0.0031, 0.8385, 0.0136], ["C", 0.0026, 0.3356, 0.0118], ["Si", 0.1668, 0.6673, 0.0531], ["Si", 0.3338, 0.0002, 0.0532], ["Si", 0.1673, 0.1665, 0.0535], ["Si", 0.3341, 0.5002, 0.0539], ["Si", 0.4993, 0.8333, 0.0537], ["Si", 0.5002, 0.3326, 0.054], ["Si", 0.6672, 0.6667, 0.0546], ["Si", 0.8325, 0.0002, 0.0539], ["Si", 0.6664, 0.1662, 0.0535], ["Si", 0.834, 0.5006, 0.0536], ["Si", 0.0009, 0.8344, 0.0538], ["Si", 0.0003, 0.3339, 0.0532], ["C", 0.1667, 0.5, 0.0672], ["C", 0.3333, 0.8333, 0.0672], ["C", 0.1667, 1.0, 0.0672], ["C", 0.3333, 0.3333, 0.0672], ["C", 0.5, 0.6667, 0.0672], ["C", 0.5, 0.1667, 0.0672], ["C", 0.6667, 0.5, 0.0672], ["C", 0.8333, 0.8333, 0.0672], ["C", 0.6667, 1.0, 0.0672], ["C", 0.8333, 0.3333, 0.0672], ["C", 0.0, 0.6667, 0.0672], ["C", 0.0, 0.1667, 0.0672], ["Si", 0.1667, 0.5, 0.1078], ["Si", 0.3333, 0.8333, 0.1078], ["Si", 0.1667, 1.0, 0.1078], ["Si", 0.3333, 0.3333, 0.1078], ["Si", 0.5, 0.6667, 0.1078], ["Si", 0.5, 0.1667, 0.1078], ["Si", 0.6667, 0.5, 0.1078], ["Si", 0.8333, 0.8333, 0.1078], ["Si", 0.6667, 1.0, 0.1078], ["Si", 0.8333, 0.3333, 0.1078], ["Si", 0.0, 0.6667, 0.1078], ["Si", 0.0, 0.1667, 0.1078], ["C", 0.1667, 0.6667, 0.1213], ["C", 0.3333, 0.0, 0.1213], ["C", 0.1667, 0.1667, 0.1213], ["C", 0.3333, 0.5, 0.1213], ["C", 0.5, 0.8333, 0.1213], ["C", 0.5, 0.3333, 0.1213], ["C", 0.6667, 0.6667, 0.1213], ["C", 0.8333, 0.0, 0.1213], ["C", 0.6667, 0.1667, 0.1213], ["C", 0.8333, 0.5, 0.1213], ["C", 0.0, 0.8333, 0.1213], ["C", 0.0, 0.3333, 0.1213], ["Si", 0.1667, 0.6667, 0.1617], ["Si", 0.3333, 0.0, 0.1617], ["Si", 0.1667, 0.1667, 0.1617], ["Si", 0.3333, 0.5, 0.1617], ["Si", 0.5, 0.8333, 0.1617], ["Si", 0.5, 0.3333, 0.1617], ["Si", 0.6667, 0.6667, 0.1617], ["Si", 0.8333, 0.0, 0.1617], ["Si", 0.6667, 0.1667, 0.1617], ["Si", 0.8333, 0.5, 0.1617], ["Si", 0.0, 0.8333, 0.1617], ["Si", 0.0, 0.3333, 0.1617], ["C", 1.0, 0.5, 0.175], ["C", 0.1667, 0.8333, 0.175], ["C", 0.0, 0.0, 0.175], ["C", 0.1667, 0.3333, 0.175], ["C", 0.3333, 0.6667, 0.175], ["C", 0.3333, 0.1667, 0.175], ["C", 0.5, 0.5, 0.175], ["C", 0.6667, 0.8333, 0.175], ["C", 0.5, 1.0, 0.175], ["C", 0.6667, 0.3333, 0.175], ["C", 0.8333, 0.6667, 0.175], ["C", 0.8333, 0.1667, 0.175], ["Si", 1.0, 0.5, 0.2156], ["Si", 0.1667, 0.8333, 0.2156], ["Si", 0.0, 0.0, 0.2156], ["Si", 0.1667, 0.3333, 0.2156], ["Si", 0.3333, 0.6667, 0.2156], ["Si", 0.3333, 0.1667, 0.2156], ["Si", 0.5, 0.5, 0.2156], ["Si", 0.6667, 0.8333, 0.2156], ["Si", 0.5, 1.0, 0.2156], ["Si", 0.6667, 0.3333, 0.2156], ["Si", 0.8333, 0.6667, 0.2156], ["Si", 0.8333, 0.1667, 0.2156], ["C", 0.1667, 0.6667, 0.2291], ["C", 0.3333, 0.0, 0.2291], ["C", 0.1667, 0.1667, 0.2291], ["C", 0.3333, 0.5, 0.2291], ["C", 0.5, 0.8333, 0.2291], ["C", 0.5, 0.3333, 0.2291], ["C", 0.6667, 0.6667, 0.2291], ["C", 0.8333, 0.0, 0.2291], ["C", 0.6667, 0.1667, 0.2291], ["C", 0.8333, 0.5, 0.2291], ["C", 0.0, 0.8333, 0.2291], ["C", 0.0, 0.3333, 0.2291], ["H", 0.1667, 0.6667, 0.252], ["H", 0.3333, 0.0, 0.252], ["H", 0.1667, 0.1667, 0.252], ["H", 0.3333, 0.5, 0.252], ["H", 0.5, 0.8333, 0.252], ["H", 0.5, 0.3333, 0.252], ["H", 0.6667, 0.6667, 0.252], ["H", 0.8333, 0.0, 0.252], ["H", 0.6667, 0.1667, 0.252], ["H", 0.8333, 0.5, 0.252], ["H", 0.0, 0.8333, 0.252], ["H", 0.0, 0.3333, 0.252], ["Nd", 0.6169, 0.9869, 0.6574], ["O", 0.8919, 0.639, 0.882], ["O", 0.9117, 0.7804, 0.8069], ["O", 0.0108, 0.4249, 0.7816], ["Nd", 0.7335, 0.958, 0.9337], ["Nd", 0.9791, 0.231, 0.6604], ["O", 0.6277, 0.4836, 0.6741], ["O", 0.2356, 0.2322, 0.6763], ["Nd", 0.136, 0.044, 0.9323], ["Nd", 0.8532, 0.4954, 0.6574], ["O", 0.5266, 0.4983, 0.9668], ["Nd", 0.8715, 0.5509, 0.7887], ["Nd", 0.1233, 0.989, 0.653], ["O", 0.6401, 0.1832, 0.7794], ["O", 0.6572, 0.8392, 0.6215], ["O", 0.6743, 0.3384, 0.9648], ["O", 0.3114, 0.0088, 0.7985], ["O", 0.0694, 0.0076, 0.7406], ["Nd", 0.4455, 0.7302, 0.8621], ["O", 0.6598, 0.6982, 0.8526], ["Nd", 0.0481, 0.4789, 0.7273], ["Nd", 0.4439, 0.7121, 0.726], ["O", 0.8439, 0.6905, 0.9662], ["O", 0.1997, 0.2733, 0.9081], ["Nd", 0.0167, 0.3423, 0.9331], ["Nd", 0.0279, 0.5344, 0.8678], ["O", 0.2497, 0.7421, 0.7374], ["Nd", 0.3865, 0.4808, 0.9326], ["O", 0.4882, 0.0022, 0.6215], ["O", 0.5009, 0.9939, 0.9625], ["O", 0.6004, 0.9694, 0.7323], ["O", 0.8366, 0.6668, 0.6226], ["Nd", 0.5236, 0.1839, 0.9309], ["O", 0.8337, 0.998, 0.7827], ["O", 0.5173, 0.8536, 0.9046], ["Nd", 0.4711, 0.2658, 0.7904], ["O", 0.9171, 0.9692, 0.9035], ["Nd", 0.4932, 0.2407, 0.6565], ["Nd", 0.6496, 0.4629, 0.8575], ["Nd", 0.8455, 0.0039, 0.7301], ["O", 0.9832, 0.0028, 0.6209], ["O", 0.5695, 0.9245, 0.8256], ["Nd", 0.2215, 0.9232, 0.72], ["O", 0.0513, 0.7669, 0.6812], ["O", 0.8288, 0.9706, 0.6788], ["O", 0.8625, 0.3703, 0.9026], ["Nd", 0.2336, 0.7339, 0.6553], ["O", 0.3284, 0.5022, 0.8396], ["O", 0.2681, 0.4785, 0.7373], ["O", 0.4369, 0.2566, 0.8423], ["O", 0.8257, 0.4577, 0.7398], ["Nd", 0.9074, 0.845, 0.8649], ["Nd", 0.8343, 0.2013, 0.8091], ["O", 0.9751, 0.0053, 0.9657], ["O", 0.7278, 0.2392, 0.6775], ["Nd", 0.8072, 0.5394, 0.9326], ["O", 0.4148, 0.1755, 0.7344], ["O", 0.1313, 0.0217, 0.847], ["O", 0.3373, 0.6493, 0.9641], ["O", 0.1573, 0.3308, 0.6221], ["O", 0.6415, 0.5095, 0.8009], ["Nd", 0.33, 0.9951, 0.8525], ["Nd", 0.7118, 0.7232, 0.6558], ["O", 0.5068, 0.5057, 0.6216], ["O", 0.3475, 0.1744, 0.963], ["O", 0.9976, 0.5087, 0.9625], ["Nd", 0.2415, 0.467, 0.7926], ["O", 0.1646, 0.8412, 0.6208], ["O", 0.1884, 0.339, 0.9648], ["O", 0.1069, 0.488, 0.677], ["Nd", 0.2982, 0.7857, 0.9318], ["Nd", 0.6733, 0.7521, 0.8035], ["O", 0.4657, 0.7003, 0.777], ["O", 0.206, 0.5617, 0.903], ["O", 0.0517, 0.2317, 0.8236], ["O", 0.5675, 0.4094, 0.9056], ["O", 0.1672, 0.8518, 0.963], ["Nd", 0.0737, 0.027, 0.7954], ["O", 0.3659, 0.9866, 0.6782], ["O", 0.4815, 0.7214, 0.6763], ["O", 0.8188, 0.1577, 0.6228], ["Nd", 0.2385, 0.2561, 0.727], ["O", 0.987, 0.2336, 0.7174], ["O", 0.8296, 0.1676, 0.9636], ["Nd", 0.6494, 0.2232, 0.7271], ["O", 0.2346, 0.7481, 0.8504], ["O", 0.6723, 0.341, 0.622], ["Nd", 0.2246, 0.2727, 0.8596], ["O", 0.6488, 0.8044, 0.9668], ["O", 0.3179, 0.0099, 0.904], ["Nd", 0.3402, 0.4772, 0.6539], ["O", 0.0053, 0.5107, 0.6222], ["O", 0.2619, 0.2687, 0.7789], ["O", 0.3302, 0.6541, 0.621], ["O", 0.8318, 0.4178, 0.8319], ["Nd", 0.4664, 0.9273, 0.7828], ["O", 0.3209, 0.1607, 0.6213]]}, "structure_after_r2scan": {"lattice_angstrom": [[9.228, 5.328, 0.0], [-9.228, 5.328, 0.0], [0.0, 0.0, 46.723]], "sites_fractional": [["Si", 0.0018, 0.5036, 0.5873], ["Si", 0.1674, 0.8343, 0.5858], ["Si", 0.9949, 0.0018, 0.5869], ["Si", 0.1627, 0.3316, 0.5872], ["Si", 0.3334, 0.6645, 0.5869], ["Si", 0.3298, 0.1655, 0.5863], ["Si", 0.5019, 0.5015, 0.5867], ["Si", 0.6639, 0.8343, 0.587], ["Si", 0.4976, 0.0026, 0.5868], ["Si", 0.6667, 0.3333, 0.5866], ["Si", 0.8346, 0.6662, 0.5878], ["Si", 0.8286, 0.1654, 0.588], ["C", 0.1679, 0.6674, 0.5732], ["C", 0.3321, 0.001, 0.5727], ["C", 0.1637, 0.1665, 0.5734], ["C", 0.3323, 0.4978, 0.5737], ["C", 0.4979, 0.8341, 0.5738], ["C", 0.4991, 0.3332, 0.5738], ["C", 0.6681, 0.6685, 0.574], ["C", 0.8298, 0.0006, 0.5735], ["C", 0.6655, 0.1671, 0.5734], ["C", 0.8335, 0.5006, 0.5737], ["C", 0.9989, 0.8347, 0.5741], ["C", 0.9971, 0.3333, 0.5744], ["Si", 0.167, 0.6666, 0.5328], ["Si", 0.3333, 0.0001, 0.5325], ["Si", 0.166, 0.1666, 0.5328], ["Si", 0.333, 0.4993, 0.5329], ["Si", 0.4995, 0.8335, 0.533], ["Si", 0.4997, 0.3332, 0.5329], ["Si", 0.6672, 0.6671, 0.5331], ["Si", 0.8326, 0.0002, 0.5329], ["Si", 0.6667, 0.1666, 0.5329], ["Si", 0.8334, 0.5001, 0.533], ["Si", 0.9994, 0.8335, 0.533], ["Si", 0.9991, 0.3331, 0.5333], ["C", 0.1667, 0.5, 0.5193], ["C", 0.3333, 0.8333, 0.5193], ["C", 0.1667, 1.0, 0.5193], ["C", 0.3333, 0.3333, 0.5193], ["C", 0.5, 0.6667, 0.5193], ["C", 0.5, 0.1667, 0.5193], ["C", 0.6667, 0.5, 0.5193], ["C", 0.8333, 0.8333, 0.5193], ["C", 0.6667, 1.0, 0.5193], ["C", 0.8333, 0.3333, 0.5193], ["C", 0.0, 0.6667, 0.5193], ["C", 0.0, 0.1667, 0.5193], ["Si", 0.1667, 0.5, 0.4787], ["Si", 0.3333, 0.8333, 0.4787], ["Si", 0.1667, 1.0, 0.4787], ["Si", 0.3333, 0.3333, 0.4787], ["Si", 0.5, 0.6667, 0.4787], ["Si", 0.5, 0.1667, 0.4787], ["Si", 0.6667, 0.5, 0.4787], ["Si", 0.8333, 0.8333, 0.4787], ["Si", 0.6667, 1.0, 0.4787], ["Si", 0.8333, 0.3333, 0.4787], ["Si", 0.0, 0.6667, 0.4787], ["Si", 0.0, 0.1667, 0.4787], ["C", 0.1667, 0.6667, 0.4653], ["C", 0.3333, 0.0, 0.4653], ["C", 0.1667, 0.1667, 0.4653], ["C", 0.3333, 0.5, 0.4653], ["C", 0.5, 0.8333, 0.4653], ["C", 0.5, 0.3333, 0.4653], ["C", 0.6667, 0.6667, 0.4653], ["C", 0.8333, 0.0, 0.4653], ["C", 0.6667, 0.1667, 0.4653], ["C", 0.8333, 0.5, 0.4653], ["C", 0.0, 0.8333, 0.4653], ["C", 0.0, 0.3333, 0.4653], ["Si", 0.1667, 0.6667, 0.4248], ["Si", 0.3333, 0.0, 0.4248], ["Si", 0.1667, 0.1667, 0.4248], ["Si", 0.3333, 0.5, 0.4248], ["Si", 0.5, 0.8333, 0.4248], ["Si", 0.5, 0.3333, 0.4248], ["Si", 0.6667, 0.6667, 0.4248], ["Si", 0.8333, 0.0, 0.4248], ["Si", 0.6667, 0.1667, 0.4248], ["Si", 0.8333, 0.5, 0.4248], ["Si", 0.0, 0.8333, 0.4248], ["Si", 0.0, 0.3333, 0.4248], ["C", 1.0, 0.5, 0.4115], ["C", 0.1667, 0.8333, 0.4115], ["C", 0.0, 0.0, 0.4115], ["C", 0.1667, 0.3333, 0.4115], ["C", 0.3333, 0.6667, 0.4115], ["C", 0.3333, 0.1667, 0.4115], ["C", 0.5, 0.5, 0.4115], ["C", 0.6667, 0.8333, 0.4115], ["C", 0.5, 1.0, 0.4115], ["C", 0.6667, 0.3333, 0.4115], ["C", 0.8333, 0.6667, 0.4115], ["C", 0.8333, 0.1667, 0.4115], ["Si", 1.0, 0.5, 0.371], ["Si", 0.1667, 0.8333, 0.371], ["Si", 0.0, 0.0, 0.371], ["Si", 0.1667, 0.3333, 0.371], ["Si", 0.3333, 0.6667, 0.371], ["Si", 0.3333, 0.1667, 0.371], ["Si", 0.5, 0.5, 0.371], ["Si", 0.6667, 0.8333, 0.371], ["Si", 0.5, 1.0, 0.371], ["Si", 0.6667, 0.3333, 0.371], ["Si", 0.8333, 0.6667, 0.371], ["Si", 0.8333, 0.1667, 0.371], ["C", 0.1667, 0.6667, 0.3575], ["C", 0.3333, 0.0, 0.3575], ["C", 0.1667, 0.1667, 0.3575], ["C", 0.3333, 0.5, 0.3575], ["C", 0.5, 0.8333, 0.3575], ["C", 0.5, 0.3333, 0.3575], ["C", 0.6667, 0.6667, 0.3575], ["C", 0.8333, 0.0, 0.3575], ["C", 0.6667, 0.1667, 0.3575], ["C", 0.8333, 0.5, 0.3575], ["C", 0.0, 0.8333, 0.3575], ["C", 0.0, 0.3333, 0.3575], ["H", 0.1667, 0.6667, 0.3346], ["H", 0.3333, 0.0, 0.3346], ["H", 0.1667, 0.1667, 0.3346], ["H", 0.3333, 0.5, 0.3346], ["H", 0.5, 0.8333, 0.3346], ["H", 0.5, 0.3333, 0.3346], ["H", 0.6667, 0.6667, 0.3346], ["H", 0.8333, 0.0, 0.3346], ["H", 0.6667, 0.1667, 0.3346], ["H", 0.8333, 0.5, 0.3346], ["H", 0.0, 0.8333, 0.3346], ["H", 0.0, 0.3333, 0.3346], ["Si", 0.9995, 0.5014, 0.9985], ["Si", 0.1658, 0.8361, 0.9976], ["Si", 0.9944, 0.9998, 0.0], ["Si", 0.1731, 0.3358, 0.9997], ["Si", 0.3345, 0.6638, 0.9998], ["Si", 0.3347, 0.1673, 0.9997], ["Si", 0.506, 0.4988, 0.0007], ["Si", 0.6618, 0.8249, 0.0016], ["Si", 0.5009, 0.9982, 0.9978], ["Si", 0.6703, 0.3354, 0.0], ["Si", 0.8349, 0.6711, 0.9998], ["Si", 0.8322, 0.1647, 0.9988], ["C", 0.1668, 0.6679, 0.0116], ["C", 0.3346, 0.9997, 0.0118], ["C", 0.1667, 0.1661, 0.0127], ["C", 0.3373, 0.5003, 0.0136], ["C", 0.498, 0.8327, 0.0132], ["C", 0.5014, 0.3307, 0.0136], ["C", 0.6683, 0.6644, 0.0148], ["C", 0.829, 0.9983, 0.0135], ["C", 0.6668, 0.1657, 0.0121], ["C", 0.8353, 0.5022, 0.013], ["C", 0.0021, 0.8365, 0.0129], ["C", 0.0014, 0.3335, 0.0116], ["Si", 0.1664, 0.6671, 0.053], ["Si", 0.3336, 0.9996, 0.0531], ["Si", 0.1668, 0.1664, 0.0535], ["Si", 0.3341, 0.5001, 0.0539], ["Si", 0.4992, 0.8336, 0.0537], ["Si", 0.5002, 0.3325, 0.0539], ["Si", 0.667, 0.666, 0.0544], ["Si", 0.8324, 0.9998, 0.0538], ["Si", 0.6663, 0.1659, 0.0533], ["Si", 0.8338, 0.5005, 0.0535], ["Si", 0.0007, 0.8339, 0.0535], ["Si", 0.0001, 0.3333, 0.0531], ["C", 0.1667, 0.5, 0.0672], ["C", 0.3333, 0.8333, 0.0672], ["C", 0.1667, 1.0, 0.0672], ["C", 0.3333, 0.3333, 0.0672], ["C", 0.5, 0.6667, 0.0672], ["C", 0.5, 0.1667, 0.0672], ["C", 0.6667, 0.5, 0.0672], ["C", 0.8333, 0.8333, 0.0672], ["C", 0.6667, 1.0, 0.0672], ["C", 0.8333, 0.3333, 0.0672], ["C", 0.0, 0.6667, 0.0672], ["C", 0.0, 0.1667, 0.0672], ["Si", 0.1667, 0.5, 0.1078], ["Si", 0.3333, 0.8333, 0.1078], ["Si", 0.1667, 1.0, 0.1078], ["Si", 0.3333, 0.3333, 0.1078], ["Si", 0.5, 0.6667, 0.1078], ["Si", 0.5, 0.1667, 0.1078], ["Si", 0.6667, 0.5, 0.1078], ["Si", 0.8333, 0.8333, 0.1078], ["Si", 0.6667, 1.0, 0.1078], ["Si", 0.8333, 0.3333, 0.1078], ["Si", 0.0, 0.6667, 0.1078], ["Si", 0.0, 0.1667, 0.1078], ["C", 0.1667, 0.6667, 0.1213], ["C", 0.3333, 0.0, 0.1213], ["C", 0.1667, 0.1667, 0.1213], ["C", 0.3333, 0.5, 0.1213], ["C", 0.5, 0.8333, 0.1213], ["C", 0.5, 0.3333, 0.1213], ["C", 0.6667, 0.6667, 0.1213], ["C", 0.8333, 0.0, 0.1213], ["C", 0.6667, 0.1667, 0.1213], ["C", 0.8333, 0.5, 0.1213], ["C", 0.0, 0.8333, 0.1213], ["C", 0.0, 0.3333, 0.1213], ["Si", 0.1667, 0.6667, 0.1617], ["Si", 0.3333, 0.0, 0.1617], ["Si", 0.1667, 0.1667, 0.1617], ["Si", 0.3333, 0.5, 0.1617], ["Si", 0.5, 0.8333, 0.1617], ["Si", 0.5, 0.3333, 0.1617], ["Si", 0.6667, 0.6667, 0.1617], ["Si", 0.8333, 0.0, 0.1617], ["Si", 0.6667, 0.1667, 0.1617], ["Si", 0.8333, 0.5, 0.1617], ["Si", 0.0, 0.8333, 0.1617], ["Si", 0.0, 0.3333, 0.1617], ["C", 1.0, 0.5, 0.175], ["C", 0.1667, 0.8333, 0.175], ["C", 0.0, 0.0, 0.175], ["C", 0.1667, 0.3333, 0.175], ["C", 0.3333, 0.6667, 0.175], ["C", 0.3333, 0.1667, 0.175], ["C", 0.5, 0.5, 0.175], ["C", 0.6667, 0.8333, 0.175], ["C", 0.5, 1.0, 0.175], ["C", 0.6667, 0.3333, 0.175], ["C", 0.8333, 0.6667, 0.175], ["C", 0.8333, 0.1667, 0.175], ["Si", 1.0, 0.5, 0.2156], ["Si", 0.1667, 0.8333, 0.2156], ["Si", 0.0, 0.0, 0.2156], ["Si", 0.1667, 0.3333, 0.2156], ["Si", 0.3333, 0.6667, 0.2156], ["Si", 0.3333, 0.1667, 0.2156], ["Si", 0.5, 0.5, 0.2156], ["Si", 0.6667, 0.8333, 0.2156], ["Si", 0.5, 1.0, 0.2156], ["Si", 0.6667, 0.3333, 0.2156], ["Si", 0.8333, 0.6667, 0.2156], ["Si", 0.8333, 0.1667, 0.2156], ["C", 0.1667, 0.6667, 0.2291], ["C", 0.3333, 0.0, 0.2291], ["C", 0.1667, 0.1667, 0.2291], ["C", 0.3333, 0.5, 0.2291], ["C", 0.5, 0.8333, 0.2291], ["C", 0.5, 0.3333, 0.2291], ["C", 0.6667, 0.6667, 0.2291], ["C", 0.8333, 0.0, 0.2291], ["C", 0.6667, 0.1667, 0.2291], ["C", 0.8333, 0.5, 0.2291], ["C", 0.0, 0.8333, 0.2291], ["C", 0.0, 0.3333, 0.2291], ["H", 0.1667, 0.6667, 0.252], ["H", 0.3333, 0.0, 0.252], ["H", 0.1667, 0.1667, 0.252], ["H", 0.3333, 0.5, 0.252], ["H", 0.5, 0.8333, 0.252], ["H", 0.5, 0.3333, 0.252], ["H", 0.6667, 0.6667, 0.252], ["H", 0.8333, 0.0, 0.252], ["H", 0.6667, 0.1667, 0.252], ["H", 0.8333, 0.5, 0.252], ["H", 0.0, 0.8333, 0.252], ["H", 0.0, 0.3333, 0.252], ["Nd", 0.6063, 0.9644, 0.6565], ["O", 0.9193, 0.6442, 0.8829], ["O", 0.9248, 0.762, 0.7999], ["O", 0.0337, 0.4146, 0.7813], ["Nd", 0.7425, 0.9497, 0.9352], ["Nd", 0.9786, 0.2035, 0.6588], ["O", 0.6261, 0.465, 0.6733], ["O", 0.2401, 0.2162, 0.6765], ["Nd", 0.1384, 0.0387, 0.9325], ["Nd", 0.8379, 0.4625, 0.656], ["O", 0.5159, 0.49, 0.9661], ["Nd", 0.8767, 0.5295, 0.7872], ["Nd", 0.1298, 0.9777, 0.6511], ["O", 0.6611, 0.1772, 0.7804], ["O", 0.6587, 0.8349, 0.6223], ["O", 0.6783, 0.3398, 0.9646], ["O", 0.3484, 0.9927, 0.8011], ["O", 0.0802, 0.9959, 0.7404], ["Nd", 0.4699, 0.721, 0.8615], ["O", 0.679, 0.6763, 0.8508], ["Nd", 0.0576, 0.4555, 0.7267], ["Nd", 0.4421, 0.701, 0.7263], ["O", 0.8394, 0.6816, 0.9652], ["O", 0.2155, 0.2728, 0.9068], ["Nd", 0.0163, 0.3385, 0.9342], ["Nd", 0.0492, 0.5348, 0.8698], ["O", 0.2404, 0.7125, 0.7318], ["Nd", 0.3824, 0.5028, 0.9337], ["O", 0.4959, 0.0123, 0.6219], ["O", 0.5013, 0.9957, 0.9614], ["O", 0.6117, 0.9551, 0.7348], ["O", 0.8383, 0.6617, 0.6235], ["Nd", 0.5102, 0.195, 0.9333], ["O", 0.8469, 0.9886, 0.7827], ["O", 0.523, 0.7977, 0.9076], ["Nd", 0.4798, 0.2412, 0.7914], ["O", 0.9213, 0.9552, 0.9045], ["Nd", 0.491, 0.2171, 0.656], ["Nd", 0.6753, 0.4489, 0.8579], ["Nd", 0.8574, 0.9882, 0.7289], ["O", 0.9873, 0.0088, 0.6222], ["O", 0.6025, 0.8971, 0.8267], ["Nd", 0.2253, 0.9051, 0.7179], ["O", 0.0577, 0.7739, 0.6816], ["O", 0.8206, 0.9498, 0.679], ["O", 0.8766, 0.368, 0.9007], ["Nd", 0.2083, 0.7022, 0.6545], ["O", 0.3363, 0.4921, 0.8401], ["O", 0.2816, 0.4615, 0.7373], ["O", 0.4533, 0.2459, 0.8429], ["O", 0.8367, 0.4315, 0.7398], ["Nd", 0.9129, 0.8358, 0.8663], ["Nd", 0.8707, 0.2116, 0.8073], ["O", 0.9775, 0.0047, 0.9651], ["O", 0.7096, 0.2121, 0.6777], ["Nd", 0.8219, 0.531, 0.9326], ["O", 0.4238, 0.1598, 0.7341], ["O", 0.1304, 0.0037, 0.8454], ["O", 0.3352, 0.6538, 0.9646], ["O", 0.156, 0.3271, 0.6227], ["O", 0.6509, 0.4872, 0.7993], ["Nd", 0.3269, 0.9814, 0.8526], ["Nd", 0.7048, 0.7038, 0.6549], ["O", 0.5103, 0.5085, 0.6221], ["O", 0.3362, 0.1685, 0.9637], ["O", 0.9918, 0.499, 0.9627], ["Nd", 0.2614, 0.45, 0.7918], ["O", 0.1712, 0.8362, 0.621], ["O", 0.1899, 0.3448, 0.9645], ["O", 0.0829, 0.4607, 0.6763], ["Nd", 0.3134, 0.7954, 0.9313], ["Nd", 0.6893, 0.73, 0.8028], ["O", 0.4806, 0.6856, 0.7768], ["O", 0.197, 0.5574, 0.9084], ["O", 0.0751, 0.2195, 0.8223], ["O", 0.5987, 0.4081, 0.9042], ["O", 0.1689, 0.8474, 0.9618], ["Nd", 0.0758, 0.0164, 0.7942], ["O", 0.3691, 0.9653, 0.6772], ["O", 0.4763, 0.6968, 0.6771], ["O", 0.8199, 0.1585, 0.6237], ["Nd", 0.2473, 0.2375, 0.7271], ["O", 0.9948, 0.2143, 0.7179], ["O", 0.8303, 0.1606, 0.9629], ["Nd", 0.6534, 0.2015, 0.7273], ["O", 0.2686, 0.7478, 0.8555], ["O", 0.6693, 0.3336, 0.622], ["Nd", 0.2456, 0.2638, 0.859], ["O", 0.6443, 0.7982, 0.9674], ["O", 0.323, 0.004, 0.904], ["Nd", 0.3394, 0.4624, 0.6532], ["O", 0.0104, 0.5184, 0.6224], ["O", 0.2763, 0.2504, 0.779], ["O", 0.3335, 0.653, 0.6222], ["O", 0.8588, 0.4121, 0.8317], ["Nd", 0.5115, 0.9251, 0.7856], ["O", 0.3224, 0.159, 0.6216]]}, "definitions": "The barrier for holes is the channel's valence edge less the insulator's, and that for electrons is the insulator's conduction edge less the channel's. By our own rule, the glass's valence edge passes over one filled level for every 20 anions, which in oxides usually puts it 0.2 to 0.7 eV under the highest, and with nitrogen can put it further. Its conduction edge passes over up to as many empty levels that are spread over fewer than ten atoms.", "notes_on_the_results": {"caveats": ["Half or more of this design's stacks partly crystallised, so its mean barriers aren't those of a wholly amorphous insulator."]}, "run_times": ["r²SCAN and HSE06 on the channel's crystal in our DFT code (8 atoms): 8 s on 16 vCPUs (Intel Xeon).", "melt, quench and vibrations of the glass with PET-MAD, 6 runs (95 atoms): 1,860 to 2,078 s each on 4 vCPUs (AMD EPYC).", "r²SCAN relaxation of the glass in our DFT code, 6 runs (95 atoms): 143 to 691 s each on 16 vCPUs (AMD EPYC, Intel Xeon).", "levels of the glass in our DFT code, once with HSE06 and twice with dielectric-dependent PBE0, 6 runs (95 atoms): 255 to 420 s each on 16 vCPUs (AMD EPYC, Intel Xeon).", "melt and quench of the insulator on the channel with PET-MAD, 10 runs (265 atoms): 585 to 1,486 s each on 16 vCPUs (AMD EPYC).", "r²SCAN relaxation of the stack in our DFT code, 10 runs (361 atoms): 249 to 399 s each on 16 vCPUs (AMD EPYC, Intel Xeon)."]}